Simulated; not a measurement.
{"material": "amorphous HfSiO₄", "defect": "Si in place of Hf", "method": "These results are calculated by density functional theory, in the hybrid HSE06 unless a key names another functional. The film is modelled by 6 periodic cells, with no surface, which were chosen from 8 for a low energy, a wide gap and few dangling bonds. First the learned potential PET-MAD-S 1.6 quenched them from the melt at about 70 K/ps, with springs to keep hot anions from pairing. r²SCAN then aged each by keeping whichever of over 100 local disturbances lowered it, and r²SCAN+rVV10 relaxed it to zero stress. Plain r²SCAN then relaxed its atoms once more. Each site is a random Hf atom of a cell. The film only relaxes about the defect, and isn't melted or annealed with it, so an impurity that was there during growth may be bonded otherwise. Our plane-wave PAW DFT code relaxed each charge at fixed volume and spin, first in r²SCAN (500 eV) from distorted starts and from the neighbouring charges' structures, and then in HSE06 (450 eV) from the best of those, at Γ. Spin–orbit coupling and zero-point motion are left out. Charged cells have Kumagai and Oba's correction, and vertical levels that of Gake et al., both in our own code, with the film's dielectric constants from perturbation theory in r²SCAN, at Γ in one to three of its cells.", "known_error": "In our tests, mostly on vacancies, H and main-group guests in oxides and nitrides, a site's thermodynamic level in HSE06 moved by 0.05 eV in VASP at the same structures (root mean square), by 0.2 in a cell four times as large, and by 0.2 with 60% more starts, which moved a mean of six sites by 0.1. Most hardly moved, and a few by 1 eV or more. Those starts moved HSE06's vertical levels by 0.4 eV, and formation energies in both HSE06 and r²SCAN by 0.2, apart from two sites in Si₃N₄. Where we compared them, HSE06's gaps of such cells lay from about 1.5 eV under measured ones (SiO₂ and AlN) to about 1 over (Nb₂O₅), so whether a level near an edge is in a real film's gap isn't settled.", "check_against_measurements": "In HSE06, eleven vertical levels in amorphous oxides were 0.9 eV from measured absorption, photoemission and detrapping energies (root mean square), which misses our bar of 0.6, though an absorption also has the attraction that these leave out. The error in a change was 1.2 eV, against 2.1 for predicting none. HSE06's thermodynamic levels in two silicate glasses failed against redox potentials in melts: under 80% of pairs were in order, and changes were worse than predicting none. A melt compensates each charge and these cells don't, and the errors follow the defect's charge, by about 1 eV for each unit.", "definitions": "A level is the Fermi level at which two relaxed charges are equal in energy, whatever barrier lies between them. A vertical level keeps the atoms of its first charge, and has no attraction between electron and hole. Each method's edges are its own highest filled and lowest empty levels of the same cell with nothing added. They can be tail states, and they and the film's own traps can lie on the miscoordinated atoms that a fast quench leaves. U is the level at which a charge gains an electron less that at which it loses one. It is given only at sites where every carrier is on or beside the defect, and the spin on the Si changes in both steps with no bond between anions made or broken, so its mean needn't be the difference of the mean levels. A carrier counts as spread if under about half of it lies in a sphere of 15 atoms' volume. So small a cell can't hold a shallow, hydrogen-like state. A state with no unpaired electron is spin-restricted. Each method has its own state of each charge, which is the lowest that it found, except that one with a spread carrier has to be 0.7 eV lower to count, and one with a carrier trapped elsewhere 0.5 eV. Charges that weren't tried can be lower, as the film itself can trap further carriers. A bond is any contact within 0.45 Å of the covalent radii's sum that no third atom bridges at over 80°. Formation energies have the Fermi level at the method's own valence edge, and exchange atoms with Si and hcp Hf. They leave out what the glass itself gained, where undoing the defect shows a gain. If the Si held all the change, its formal valence would be the charge plus 4.", "charges_tried": ["+1", "0", "−1", "−2"], "sites": 6, "levels": [{"charges": "+1/0", "above_valence_edge_in_hse06_ev": {"mean": 0.76, "standard_deviation": 0.12, "sites": 6}, "below_conduction_edge_in_hse06_ev": {"mean": 5.18, "standard_deviation": 0.12, "sites": 6}, "above_valence_edge_by_site_in_hse06_ev": [0.92, 0.76, 0.85, 0.8, 0.64, 0.62], "above_valence_edge_where_all_carriers_are_on_or_beside_the_defect_in_hse06_ev": {"mean": 0.69, "standard_deviation": 0.1, "sites": 2}, "above_valence_edge_in_r2scan_ev": {"mean": 0.06, "standard_deviation": 0.14, "sites": 6}, "notes_on_hse06": ["At 4 of the 6 sites a carrier lies mainly on the film's atoms beyond the defect's first neighbours at charge +1, in a trap that the film has anyway or that the defect made.", "At 2 of the 6 sites the spin changes on the atoms beside the Si, and hardly on the Si itself."]}, {"charges": "0/−1", "above_valence_edge_in_hse06_ev": {"mean": 5.47, "standard_deviation": 0.27, "sites": 6}, "below_conduction_edge_in_hse06_ev": {"mean": 0.47, "standard_deviation": 0.27, "sites": 6}, "above_valence_edge_by_site_in_hse06_ev": [5.38, 5.58, 5.26, 5.97, 5.36, 5.27], "above_valence_edge_where_all_carriers_are_on_or_beside_the_defect_in_hse06_ev": {"mean": 5.61, "standard_deviation": 0.5, "sites": 2}, "above_valence_edge_in_r2scan_ev": {"mean": 4.65, "standard_deviation": 0.28, "sites": 6}, "notes_on_hse06": ["At 4 of the 6 sites a carrier lies mainly on the film's atoms beyond the defect's first neighbours at charge −1, in a trap that the film has anyway or that the defect made.", "At 1 of the 6 sites it lies above the conduction edge, so charge −1 is at best metastable."]}, {"charges": "−1/−2", "above_valence_edge_in_hse06_ev": {"mean": 4.96, "standard_deviation": 0.51, "sites": 6}, "below_conduction_edge_in_hse06_ev": {"mean": 0.97, "standard_deviation": 0.56, "sites": 6}, "above_valence_edge_by_site_in_hse06_ev": [5.36, 5.06, 4.09, 4.68, 5.5, 5.09], "above_valence_edge_where_all_carriers_are_on_or_beside_the_defect_in_hse06_ev": {"mean": 4.39, "standard_deviation": 0.42, "sites": 2}, "above_valence_edge_in_r2scan_ev": {"mean": 4.07, "standard_deviation": 0.5, "sites": 6}, "notes_on_hse06": ["At 4 of the 6 sites a carrier lies mainly on the film's atoms beyond the defect's first neighbours at charge −1, in a trap that the film has anyway or that the defect made."]}, {"charges": "0/−2", "above_valence_edge_in_hse06_ev": {"mean": 5.22, "standard_deviation": 0.28, "sites": 6}, "below_conduction_edge_in_hse06_ev": {"mean": 0.72, "standard_deviation": 0.32, "sites": 6}, "above_valence_edge_by_site_in_hse06_ev": [5.37, 5.32, 4.68, 5.32, 5.43, 5.18], "above_valence_edge_in_r2scan_ev": {"mean": 4.36, "standard_deviation": 0.28, "sites": 6}}], "vertical_levels": [{"from_charge": "+1", "to_charge": "0", "above_valence_edge_in_hse06_ev": {"mean": 2.8, "standard_deviation": 0.37, "sites": 2}, "below_conduction_edge_in_hse06_ev": {"mean": 3.14, "standard_deviation": 0.48, "sites": 2}, "above_valence_edge_by_site_in_hse06_ev": [null, 2.53, null, null, null, 3.06], "notes_on_hse06": ["At 4 of the 6 sites there is no value, as a carrier lay away from the defect, the orbital nearest the gap wasn't the defect's, the changed state wasn't found on it, or a calculation failed. The mean leaves such sites out."]}, {"from_charge": "−1", "to_charge": "0", "above_valence_edge_in_hse06_ev": {"mean": 2.45, "standard_deviation": 1.02, "sites": 2}, "below_conduction_edge_in_hse06_ev": {"mean": 3.54, "standard_deviation": 1.1, "sites": 2}, "above_valence_edge_by_site_in_hse06_ev": [null, null, 1.73, 3.17, null, null], "notes_on_hse06": ["At 4 of the 6 sites there is no value, as a carrier lay away from the defect, the orbital nearest the gap wasn't the defect's, the changed state wasn't found on it, or a calculation failed. The mean leaves such sites out."]}, {"from_charge": "−1", "to_charge": "−2", "above_valence_edge_in_hse06_ev": {"mean": 5.98, "sites": 1}, "below_conduction_edge_in_hse06_ev": {"mean": 0.06, "sites": 1}, "above_valence_edge_by_site_in_hse06_ev": [null, null, 5.98, null, null, null], "notes_on_hse06": ["At 5 of the 6 sites there is no value, as a carrier lay away from the defect, the orbital nearest the gap wasn't the defect's, the changed state wasn't found on it, or a calculation failed. The mean leaves such sites out."]}, {"from_charge": "−2", "to_charge": "−1", "above_valence_edge_in_hse06_ev": {"mean": 1.91, "standard_deviation": 1.12, "sites": 6}, "below_conduction_edge_in_hse06_ev": {"mean": 4.03, "standard_deviation": 1.15, "sites": 6}, "above_valence_edge_by_site_in_hse06_ev": [2.76, 0.21, 2.38, 2.58, 0.78, 2.75]}], "u_by_charge_in_hse06_ev": {"−1": {"mean": -1.23, "standard_deviation": 0.09, "sites": 2}}, "states_in_hse06": [{"charge": "+1", "sites_by_where_its_carriers_lie": {"some trapped elsewhere in the film": 4, "on or beside the defect": 2}, "sites_where_it_is_the_lowest_of_the_charges_tried_somewhere_in_the_gap": 6, "sites_by_unpaired_electrons": {"1": 6}, "sites_by_element_with_most_spin": {"O": 6}, "the_guests_spin_and_bonds_are_of": "the 2 of these sites with no carrier elsewhere", "spin_on_the_added_Si_where_the_state_has_unpaired_electrons": {"mean": -0.01, "standard_deviation": 0.01, "sites": 2}, "bonds_of_the_added_Si": {"O": {"mean_number": 5.0, "mean_length_angstrom": 1.72}}, "formation_energy_in_r2scan_ev": {"mean": 2.47, "standard_deviation": 0.74, "sites": 6}}, {"charge": "0", "sites_where_it_is_the_lowest_of_the_charges_tried_somewhere_in_the_gap": 6, "sites_by_unpaired_electrons": {"0": 6}, "bonds_of_the_added_Si": {"O": {"mean_number": 4.2, "mean_length_angstrom": 1.66}}, "formation_energy_in_r2scan_ev": {"mean": 2.53, "standard_deviation": 0.66, "sites": 6}}, {"charge": "−1", "sites_by_where_its_carriers_lie": {"some trapped elsewhere in the film": 4, "on or beside the defect": 2}, "sites_where_it_is_the_lowest_of_the_charges_tried_somewhere_in_the_gap": 1, "sites_by_unpaired_electrons": {"1": 6}, "sites_by_element_with_most_spin": {"Hf": 4, "Si": 2}, "the_guests_spin_and_bonds_are_of": "the 2 of these sites with no carrier elsewhere", "spin_on_the_added_Si_where_the_state_has_unpaired_electrons": {"mean": 0.59, "standard_deviation": 0.04, "sites": 2}, "bonds_of_the_added_Si": {"O": {"mean_number": 4.0, "mean_length_angstrom": 1.78}}, "formation_energy_in_r2scan_ev": {"mean": 7.18, "standard_deviation": 0.83, "sites": 6}}, {"charge": "−2", "sites_by_where_its_carriers_lie": {"on or beside the defect": 6}, "sites_where_it_is_the_lowest_of_the_charges_tried_somewhere_in_the_gap": 6, "sites_by_unpaired_electrons": {"0": 6}, "bonds_of_the_added_Si": {"O": {"mean_number": 3.0, "mean_length_angstrom": 1.71}, "Hf": {"mean_number": 0.3, "mean_length_angstrom": 2.76}, "Si": {"mean_number": 0.3, "mean_length_angstrom": 2.46}}, "formation_energy_in_r2scan_ev": {"mean": 11.25, "standard_deviation": 0.75, "sites": 6}}], "film": {"cells": 6, "atoms_in_a_cell": {"Hf": 18, "O": 72, "Si": 18}, "atoms_of_all_its_cells_by_number_of_bonds_in_r2scan": {"Hf": {"5": 20, "6": 59, "7": 25, "8": 4}, "O": {"2": 219, "3": 196, "4": 17}, "Si": {"4": 107, "5": 1}}, "density_in_r2scan_rvv10_g_per_cm3": 5.42, "static_dielectric_constant_in_r2scan": 9.19, "electronic_dielectric_constant_in_r2scan": 3.09, "gap_in_hse06_ev": 5.94, "gap_in_r2scan_ev": 4.77, "cells_found_to_trap_one_hole_stably_with_nothing_added_in_hse06": "6 of 6", "level_of_that_hole_above_valence_edge_in_hse06_ev": {"mean": 0.82, "standard_deviation": 0.19, "sites": 6}, "cells_found_to_trap_one_electron_stably_with_nothing_added_in_hse06": "6 of 6", "level_of_that_electron_above_valence_edge_in_hse06_ev": {"mean": 5.36, "standard_deviation": 0.13, "sites": 6}}, "run_times": ["a batch of r²SCAN relaxations in our DFT code, 129 runs (108 atoms): 13 to 928 s each on 16 vCPUs (AMD EPYC, Intel Xeon).", "a batch of HSE06 relaxations in our DFT code, 49 runs (108 atoms): 52 to 1,296 s each on 16 vCPUs (AMD EPYC).", "a batch of HSE06 single points in our DFT code, 6 runs (108 atoms): 101 to 183 s each on 16 vCPUs (AMD EPYC)."]}